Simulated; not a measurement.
{"formula": "Cs4KPu3O12", "space_group": "I4/m", "property": "relaxed structure and formation energy", "method": {"name": "r²SCAN+U (U = 1 eV on Pu)", "program": "dft", "known_error": "On 18 oxides and halides of Np and Pu in our tests, each left out of the fit of its elements' energies, it missed measured formation enthalpies by 0.04 eV per atom on average, but, partly against estimated enthalpies, it put some halides 0.05 to 0.27 too low."}, "notes": ["A learned potential took the relaxation's first steps, and DFT finished it. No distortion of lower symmetry was looked for, except any that an order of spins or orbitals brings, so the crystal may be unstable against one.", "The values with spin–orbit coupling rest on a further run, with no atom moved and the spins started along c. All the others leave it out.", "The hull is built from a list of measured and predicted phases of these elements, in the same method. Most of those were relaxed by a learned potential and then loosely by DFT, which in a few left the potential's cell as it was.", "The energies of the metals with a U, and of O₂, F₂ and Cl₂, each have a shift that is fitted to measured formation enthalpies.", "The density takes Pu's mass number as 244.", "A label such as Pu1 counts that element's sites, in the structure's order.", "The formation energy is relative to bcc Cs, bcc K, Pu's fitted energy and O₂'s fitted energy.", "Our list of phases has no other structure of this formula, so none was compared.", "The moments on plutonium are the spins alone, without the orbital moment, which opposes the spin and is usually as large or larger. The real moments on plutonium, and their order, may be quite different, or they may vanish.", "Plutonium has no stable isotope, so this crystal is radioactive.", "The formation energy isn't corrected for spin–orbit coupling.", "In our tests on NpO₂ and PuO₂, the gap in r²SCAN+U was 0.9 to 1.4 eV too narrow (against the measured gaps in McCleskey et al., J. Appl. Phys. 113, 013515, 2013).", "With spin–orbit coupling a gap in r²SCAN+U is usually too narrow, so it needn't be nearer the real one than the gap without.", "r²SCAN+U can choose the wrong magnetic order, or give one to a crystal that really has none.", "With a U, an order of the f orbitals can distort a crystal far more than it really does."], "caution": "Some of these results are doubtful; see the notes after them.", "values": {"formation_energy_eV_per_atom": -2.421, "energy_above_hull_meV_per_atom": 2, "band_gap_eV": 1.22, "gap_is_direct": false, "least_direct_gap_eV": 1.26, "density_g_per_cm3": 6.99, "volume_Å3_per_atom": 17.75, "magnetic_order": "ferromagnetic", "kind_of_order_is_decided_in_this_method": true, "net_moment_μB_per_formula_unit": 5.0, "band_gap_with_spin_orbit_eV": 0.92, "dimensions_of_bonding": 3, "is_polar": false, "nearest_neighbours_Å": {"Pu–O": 1.82, "K–O": 2.61, "Cs–O": 3.15}, "neighbours": {"Cs": "12 O at 3.15 to 3.19 Å [CsO₁₂ cuboctahedron]", "K": "6 O (2 at 2.61 and 4 at 2.65 Å) [KO₆ octahedron]", "Pu1": "6 O (2 at 1.84 and 4 at 2.14 Å, the nearest two 180° apart) [PuO₆ octahedron, uneven bonds]", "Pu2": "6 O (2 at 1.82, 2 at 2.23 and 2 at 2.33 Å, the nearest two 180° apart) [PuO₆ octahedron, uneven bonds]", "O1 and O4": "2 Pu at 2.14 to 2.33 Å (180° apart) and 4 Cs at 3.15 to 3.16 Å", "O2 and O3": "1 Pu at 1.82 to 1.84 Å, 1 K at 2.61 to 2.65 Å and 4 Cs at 3.16 to 3.19 Å"}, "shortest_distances_of_other_pairs_Å": {"Cs–K": 3.86, "Cs–Pu": 3.86}, "lowest_mixture_of_other_formulas": [{"formula": "Cs2PuO4", "space_group": "I4/mmm", "share_of_atoms": 0.583, "formation_energy_eV_per_atom": -2.437, "structure_is_from": "the Materials Project"}, {"formula": "K2Pu2O7", "space_group": "P-1", "share_of_atoms": 0.275, "formation_energy_eV_per_atom": -2.598, "structure_is_by_analogy": true}, {"formula": "Cs2Pu2O7", "space_group": "C2/m", "share_of_atoms": 0.092, "formation_energy_eV_per_atom": -2.561, "structure_is_by_analogy": true}, {"formula": "CsO2", "space_group": "C2/c", "share_of_atoms": 0.05, "formation_energy_eV_per_atom": -1.056, "structure_is_from": "our own calculations"}], "energy_above_that_mixture_meV_per_atom": 2}, "structure": {"cell": {"a": 8.933, "c": 8.901}, "sites": [["Cs", "8f", 0.25, 0.25, 0.25], ["K", "2a", 0, 0, 0], ["Pu", "2b", 0, 0, 0.5], ["Pu", "4c", 0, 0.5, 0], ["O", "4d", 0, 0.5, 0.25], ["O", "4e", 0, 0, 0.2931], ["O", "8h", 0.0024, 0.2966, 0], ["O", "8h", 0.2608, 0.5, 0]], "relaxed_in": "r²SCAN+U (U = 1 eV on Pu)", "before_relaxation": {"source": "a calculated one from the Alexandria database", "space_group": "Im-3m", "cell": {"a": 8.992}, "sites": [["Cs", "8c", 0.25, 0.25, 0.25], ["K", "2a", 0, 0, 0], ["Pu", "6b", 0, 0.5, 0.5], ["O", "12d", 0.25, 0, 0.5], ["O", "12e", 0.2936, 0, 0]]}}, "notes_on_the_results": {"notes": ["The crystal's structure is within 0.1 Å of space group I4/mmm.", "The crystal's relaxation began in space group Im-3m with 20 atoms in the primitive cell, and didn't keep that symmetry.", "Through its 6 O, each Pu shares corners with 4 Pu (Pu–O–Pu 180°). That count leaves out Cs and K.", "Occupations of the f shells' natural orbitals, out of 1 for each spin, with U = 1 eV on Pu: Pu2, majority 0.99, 0.98, 0.63, 0.32, 0.30, 0.23, 0.16 and minority 0.51, 0.24, 0.22, 0.13 × 2, 0.07, 0.00; Pu1, majority 0.99, 0.62, 0.44 × 2, 0.26 × 2, 0.21 and minority 0.53, 0.28 × 2, 0.21 × 2, 0.18, 0.00. These 5f orbitals are found without spin–orbit coupling, which would mix them, so the real states are combinations of them.", "The electrons with a U may settle in several states, and this is the lowest that a search found in this cell. The orbitals with a U have less symmetry than the starting structure, and the atoms were free to follow.", "The band gap is indirect, from the zone-boundary point k = (0.5, 0.5, 0.5) to the zone-boundary point k = (1, 0, 0). Both edges of the gap belong to the majority spin. The least direct gap within one spin lies at the zone-boundary point k = (0.5, 0, 0.5). Here k is in the reciprocal axes of the conventional cell."]}, "run_times": {"relaxation_and_ground_state": ["The learned potential PET-OMat, first guess at the structure, which DFT may not use (20 atoms): 11 s on 4 vCPUs (AMD EPYC).", "r²SCAN+U single point, 17 runs (20 atoms): from 22 s to 8.6 min (both of those: 3×3×3 k-mesh, spin-polarised) on 4 vCPUs, summing to 35 min.", "r²SCAN+U single point, 8 runs (spin-polarised): from 18 s (20 atoms, 3×3×3 k-mesh) to 71 s (80 atoms, 8 k-points, light settings) on 16 vCPUs, summing to 5.0 min.", "r²SCAN+U search for the lowest filling of the orbitals, 3 runs (20 atoms, 2×2×2 k-mesh, spin-polarised, light settings): 27 s to 8.9 min each on 4 vCPUs (Intel Xeon), summing to 16 min.", "r²SCAN+U relaxation, 8 runs (spin-polarised): from 60 s (20 atoms, 108 k-points, 2 steps) to 15 min (40 atoms, 108 k-points, 4 steps) on 16 vCPUs (Intel Xeon), summing to 29 min.", "r²SCAN+U relaxation (80 atoms, 54 k-points, spin-polarised, 3 steps): 15 min on 32 vCPUs (Intel Xeon).", "r²SCAN+U single point with band energies, 3 runs (20 atoms, spin-polarised): from 16 s (3×3×3 k-mesh, bands at 13 k-points) to 62 s (216 k-points, bands at 60 k-points) on 16 vCPUs (Intel Xeon), summing to 2.2 min.", "r²SCAN+U+SOC single point with band energies, 2 runs (20 atoms, 3×3×3 k-mesh): 2.5 min (bands at 13 k-points) and 6.4 min (with a search for the band edges over many further k-points) on 16 vCPUs (Intel Xeon).", "Together these used 23 vCPU-hours."]}}